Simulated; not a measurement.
{"formula": "MgScInSe3", "space_group": "Cmcm", "property": "orbital make-up of the electronic states", "method": {"name": "r²SCAN+rVV10, with Löwdin's projections of the states", "program": "our DFT code", "known_error": "In our tests on 61 crystals, our DFT code and VASP agreed within 0.05 eV on a centre and 1 point on a share nine times in ten, but another choice of orbitals often changes a share by 10 to 60% of itself, and typically moves a centre by 0.1 eV, or by 0.3 for an early metal's d and 0.7 for a metal's p."}, "notes": ["Our DFT code projects the states on free atoms' orbitals, made orthogonal by Löwdin's method, and our own script averages over energy, so counts and shares are approximate.", "A shell's centre is the mean energy of the middle 80% of its filled states, over all its element's atoms, and its marks are the means around their 10% and 90% points. Its count includes its share of the bonds, so a formally empty shell has one too.", "Energies are from the valence-band top, and states are counted down to −17 eV. A shell may have gaps between its marks, so its centre is a mean and needn't be a level. Weight in a distant band can pull a mark far out, and the centre too.", "The shares of the highest filled and the lowest empty state are means over any states that are degenerate with them. Those within 0.3 eV can differ, since a flatter band nearby can outweigh that state.", "The rest of the states lies in shells that aren't named, such as most elements' outer s, or in no orbital, as between the atoms. Most metals' empty p shells aren't projected on, so their neighbours' counts and shares take in part of that weight.", "The d shell of Sc is wide enough to take in part of the neighbours' states, so its weight in the filled states can be too high.", "These states are calculated without spin–orbit coupling, which would split In 5p and Se 4p.", "The remaining notes are on the crystal's structure and ground state.", "The gap in r²SCAN+rVV10 is typically 20 to 30% too narrow, by our tests."], "values": {"filled_shells": {"Sc 3d": {"electrons_per_atom": 1.6, "centre_eV": null, "lower_mark_eV": null, "upper_mark_eV": -1.1}, "In 5s": {"electrons_per_atom": 1.9, "centre_eV": -3.15, "lower_mark_eV": -5.4, "upper_mark_eV": -0.7}, "In 5p": {"electrons_per_atom": 1.0, "centre_eV": null, "lower_mark_eV": null, "upper_mark_eV": -1.6}, "Se 4p": {"electrons_per_atom": 4.9, "centre_eV": -2.42, "lower_mark_eV": -4.4, "upper_mark_eV": -0.9}}, "shares_within_0.3_eV_of_the_valence_band_top_percent": {"Se 4p": 73, "In 5s": 21, "Sc 3d": 2, "In 5p": 1, "the rest": 3}, "shares_within_0.3_eV_of_the_conduction_band_bottom_percent": {"Sc 3d": 64, "In 5p": 23, "Se 4p": 4, "the rest": 9}, "shares_of_the_highest_filled_state_percent": {"Se 4p": 69, "In 5s": 27, "the rest": 3}, "shares_of_the_lowest_empty_state_percent": {"Sc 3d": 49, "In 5p": 36, "Se 4p": 5, "the rest": 11}}, "structure": {"cell": {"a": 3.976, "b": 14.07, "c": 10.721}, "sites": [["Mg", "4c", 0, 0.4353, 0.25], ["Sc", "4a", 0, 0, 0], ["In", "4c", 0, 0.7221, 0.25], ["Se", "4c", 0, 0.0531, 0.25], ["Se", "8f", 0, 0.369, 0.0343]], "relaxed_in": "r²SCAN+rVV10", "starting_structure": "a calculated one from the Open Quantum Materials Database"}, "ground_state": {"method": "r²SCAN+rVV10", "program": "our DFT code", "energy_above_hull_meV_per_atom": 120, "magnetic_order": "none"}, "notes_on_the_results": {"notes": ["Part of Sc 3d lies far down, among the s bands, which pull its lower mark down to −8.4 eV, and can pull its centre too, which comes out at −2.50 eV, so neither is given as a value.", "Part of In 5p lies far down, among the s bands, which pull its lower mark down to −12.7 eV, and can pull its centre too, which comes out at −4.52 eV, so neither is given as a value."]}, "run_times": {"this_property": ["Our DFT code, r²SCAN+rVV10 single point with density of states (12 atoms, 147 k-points, 1,350-point k-mesh for the density of states): 44 s on 16 vCPUs (AMD EPYC)."]}}